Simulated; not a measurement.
{"formula": "CdS", "space_group": "R3m", "property": "refractive index and optical absorption", "method": {"name": "r²SCAN+rVV10 by independent particles, moved to HSE06's gap, without excitons, local fields, phonons or spin–orbit coupling", "program": "dft", "known_error": "In our tests on 54 crystals with direct gaps over 1.2 eV, it missed the refractive index measured below the gap by 3% on average, while Abbe numbers were about a quarter too high, and absorption near the edge was often only half the measured."}, "notes": ["The onsets share the error of HSE06's gap. In our tests on 150 semiconductors to which it gave 1 to 4 eV, HSE06 missed the measured gap by 0.3 eV on average, and was up to about 1 eV too narrow in ionic ones.", "The remaining notes are on the crystal's structure and ground state.", "The gap in r²SCAN+rVV10 is typically 20 to 30% too narrow, by our tests."], "caution": "Some of these results are doubtful; see the notes after them.", "structure": {"cell": {"a": 4.141, "c": 30.343}, "sites": [["Cd", "3a", 0, 0, 0], ["Cd", "3a", 0, 0, 0.2221], ["Cd", "3a", 0, 0, 0.4444], ["S", "3a", 0, 0, 0.0836], ["S", "3a", 0, 0, 0.3057], ["S", "3a", 0, 0, 0.528]], "relaxed_in": "r²SCAN+rVV10", "starting_structure": "a calculated one from the Alexandria database"}, "values": {"refractive_index_at_long_wavelengths": 2.29, "electronic_permittivity": 5.23, "refractive_index_at_589_nm": 2.49, "birefringence_at_long_wavelengths": 0.005, "birefringence_at_589_nm": 0.0, "abbe_number": null, "onset_of_direct_absorption_at_1_per_μm_eV": 2.22, "onset_above_band_gap_eV": 0.03, "onset_of_direct_absorption_at_10_per_μm_eV": 3.48, "direct_absorption_at_589_nm_per_μm": 0, "efficiency_of_an_ideal_solar_cell_0.5_μm_thick_by_direct_absorption_percent": 17.7}, "measured": ["Measured on CdS (wurtzite, P63mc): electronic permittivity 5.2 (averaged).", "Measured on CdS (P63mc): electronic permittivity 5.2.", "Measured on CdS (wurtzite, P63mc): electronic permittivity 5.32 (298 K).", "Measured on CdS (wurtzite, P63mc): refractive index 2.506 (at 589 nm, 293 K).", "Measured on CdS (P63mc): refractive index 2.48 (at 630 nm).", "Measured on CdS (wurtzite, P63mc): refractive index 2.529.", "Measured on CdS (P63mc): size of the birefringence 0.023 (cadmium yellow pigment).", "Measured on CdS (hexagonal, P63mc): size of the birefringence 0.023 (at 589 nm).", "Measured on CdS (P63mc): size of the birefringence 0.018 (single crystal, at 650 nm)."], "ground_state": {"method": "r²SCAN+rVV10", "program": "dft", "energy_above_hull_meV_per_atom": 0, "magnetic_order": "none"}, "notes_on_the_results": {"notes": ["Every transition is moved up by 0.62 eV, which makes the least direct gap 2.20 eV, as in HSE06. That is also its band gap.", "The transition across r²SCAN+rVV10's least direct gap, at Γ, is allowed: its Kane energy 2|p|²/m is 8.69 eV, as a mean over polarisations (8.5 across c and 9.1 along c). That is summed over the 3 transitions within about 0.03 eV of the lowest.", "The polarisations' onsets lie close together: their spread, from where one reaches 1 per μm to where all do, is 0.03 eV.", "Up to 9 eV, the mean ε₂, smoothed, has peaks of 6.1 at 5.3 eV and 7.5 at 8.2 eV.", "The index rises by 0.1159 from 656 to 486 nm, for an Abbe number of 12.9, which doesn't count, since the crystal absorbs at or near those wavelengths.", "Sunlight (AM1.5G) offers 10.7 mA/cm² above the band gap of 2.20 eV, of which a film 500 nm thick on a mirror, with no reflection at its front, absorbs 10.1. With only the radiative loss of a perfect absorber with that gap, a film's efficiency would be 17.7%."]}, "run_times": {"this_property": ["HSE06 single point with band energies (6 atoms, 100 k-points, bands at 1 k-point): 22 s on 16 vCPUs (AMD EPYC).", "r²SCAN+rVV10 single point with independent-particle optics, 2 runs (6 atoms, 121 k-points): 17 s (1 k-point for the optics, 12 empty bands) and 1.7 min (28 empty bands) on 4 vCPUs (AMD EPYC).", "Together these used 14 vCPU-minutes."]}}